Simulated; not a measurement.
{"formula": "C16H26Cl2N4O4Pt", "space_group": "P-1", "property": "band gap", "method": {"name": "HSE06, without phonons or spin–orbit coupling, but for the values that name the coupling", "program": "dft", "known_error": ""}, "notes": ["If this gap lies between the filled and the empty d levels of Pt, excitations within that shell can absorb light far below it.", "The change that spin–orbit coupling makes to the gap is from HSE06 made self-consistent with it.", "Coordinates of k are in the reciprocal axes of the conventional cell."], "structure": {"cell": {"a": 7.626, "b": 8.04, "c": 9.47, "alpha": 65.75, "beta": 86.67, "gamma": 65.4}, "sites": [["N", "2i", 0.012, 0.2666, 0.9135], ["N", "2i", 0.2856, 0.8062, 0.0646], ["H", "2i", -0.0029, 0.3947, 0.4043], ["H", "2i", 0.0486, 0.3579, 0.1639], ["H", "2i", 0.1744, 0.1492, 0.4477], ["H", "2i", 0.2353, 0.5072, 0.4361], ["H", "2i", 0.2861, 0.1387, 0.9526], ["H", "2i", 0.2584, 0.2912, 0.6017], ["H", "2i", 0.2518, 0.7076, 0.6188], ["H", "2i", 0.3032, 0.2599, 0.2028], ["H", "2i", 0.3771, 0.4807, 0.882], ["H", "2i", 0.4172, 0.8312, 0.4137], ["H", "2i", 0.4448, 0.4921, 0.6156], ["H", "2i", 0.4526, 0.6742, 0.84], ["H", "2i", 0.4689, 0.8815, 0.565], ["Pt", "1a", 0, 0, 0], ["C", "2i", 0.1476, 0.3081, 0.3931], ["C", "2i", 0.1533, 0.5734, 0.1397], ["C", "2i", 0.1653, 0.366, 0.2182], ["C", "2i", 0.2823, 0.344, 0.479], ["C", "2i", 0.3241, 0.6132, 0.1278], ["C", "2i", 0.4105, 0.6226, 0.6407], ["C", "2i", 0.4723, 0.5463, 0.8156], ["C", "2i", 0.5014, 0.241, 0.4694], ["O", "2i", 0.1826, 0.2824, 0.9028], ["O", "2i", 0.4098, 0.8789, 0.0408], ["Cl", "2i", 0.0181, 0.0072, 0.7513]], "relaxed_in": "r²SCAN+rVV10", "starting_structure": "a measured one from the Crystallography Open Database"}, "values": {"band_gap_eV": 2.82, "gap_type": "indirect, but nearly direct", "valence_top_at": "zone-boundary point k = (0, 0, 0.5)", "conduction_bottom_at": "Γ", "least_direct_gap_eV": 2.85, "least_direct_gap_at": "Γ", "band_gap_with_spin_orbit_eV": 2.86, "least_direct_gap_with_spin_orbit_eV": 2.88}, "ground_state": {"method": "r²SCAN+rVV10", "program": "dft", "energy_above_hull_meV_per_atom": 294, "band_gap_eV": 1.91, "band_gap_with_spin_orbit_eV": 1.94, "magnetic_order": "none"}, "run_times": {"this_property": ["HSE06 single point with band energies (53 atoms, 3×3×3 k-mesh, bands at 8 k-points): 58 s on 32 vCPUs (Intel Xeon).", "HSE06 single point with band energies (53 atoms, 8 k-points, bands at 1 k-point): 35 s on 16 vCPUs (Intel Xeon).", "HSE06+SOC single point with band energies (53 atoms, 8 k-points, bands at 1 k-point): 69 s on 32 vCPUs (Intel Xeon).", "Together these used 77 vCPU-minutes."]}}